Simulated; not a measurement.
{"formula": "Sr2RhPd3Sb4", "space_group": "P-4m2", "property": "relaxed structure and formation energy", "method": {"name": "r²SCAN", "program": "dft", "known_error": "On compounds other than oxides and halides in our tests, it missed measured formation enthalpies by 0.06 eV per atom and volumes by 1.6% on average. Its competing phases and elements may have used any of our builds. Put on one zero, their energies agreed within 0.13 meV per atom in nine of ten, but about one magnetic run in fifty ended in another state."}, "notes": ["A learned potential took the relaxation's first steps, and DFT finished it. No distortion of lower symmetry was looked for, except any that an order of spins or orbitals brings, so the crystal may be unstable against one.", "The values with spin–orbit coupling rest on a further run, with no atom moved. All the others leave it out.", "The hull is built from a list of measured and predicted phases of these elements, in the same method. Most of those were relaxed by a learned potential and then loosely by DFT, which in a few left the potential's cell as it was.", "In our tests the cohesive energies of 22 transition metals missed by 0.4 eV per atom on average, and a compound carries its elements' errors in proportion.", "The states at the Fermi level are averaged over about 0.1 eV.", "A label such as Pd1 counts that element's sites, in the structure's order.", "Our list of phases has no other structure of this formula, so none was compared."], "values": {"formation_energy_eV_per_atom": -0.8, "energy_above_hull_meV_per_atom": 26, "cohesive_energy_eV_per_atom": 3.95, "band_gap_eV": 0.0, "states_at_fermi_level_per_eV_per_atom": 0.51, "unenhanced_sommerfeld_coefficient_mJ_per_K2_per_mol_of_atoms": 1.19, "density_g_per_cm3": 7.75, "volume_Å3_per_atom": 23.23, "magnetic_order": "none", "formation_energy_with_spin_orbit_eV_per_atom": -0.795, "band_gap_with_spin_orbit_eV": 0.0, "states_at_fermi_level_with_spin_orbit_per_eV_per_atom": 0.51, "dimensions_of_bonding": 3, "is_polar": false, "nearest_neighbours_Å": {"Pd–Sb": 2.65, "Rh–Sb": 2.66, "Sr–Rh": 3.5}, "neighbours": {"Sr": "2 Rh at 3.50 Å, 6 Pd (2 at 3.50 and 4 at 3.55 Å) and 8 Sb (4 at 3.55 and 4 at 3.60 Å) [1 more Sb at 3.90 Å]", "Rh": "4 Sb at 2.66 Å, 4 Pd at 3.29 Å and 4 Sr at 3.50 Å", "Pd1": "4 Sb at 2.66 Å, 4 Rh at 3.29 Å and 4 Sr at 3.50 Å", "Pd2": "5 Sb (1 at 2.65 and 4 at 2.72 Å) and 4 Sr at 3.55 Å", "Sb1 and Sb2": "4 Pd at 2.72 Å, 4 Sb at 3.29 Å and 4 Sr at 3.60 Å [distorted cuboctahedron]", "Sb3": "3 Pd (1 at 2.65 and 2 at 2.66 Å), 2 Rh at 2.66 Å and 4 Sr at 3.55 Å [1 more Sr at 3.90 Å]"}, "lowest_mixture_of_other_formulas": [{"formula": "SrPd2Sb2", "space_group": "P4/nmm", "share_of_atoms": 0.5, "formation_energy_eV_per_atom": -0.828, "structure_is_from": "the Materials Project"}, {"formula": "SrRhPdSb2", "space_group": "P4/nmm", "share_of_atoms": 0.5, "formation_energy_eV_per_atom": -0.824, "structure_is_from": "OQMD"}], "energy_above_that_mixture_meV_per_atom": 26}, "structure": {"cell": {"a": 4.659, "c": 10.702}, "sites": [["Sr", "2g", 0, 0.5, 0.2439], ["Rh", "1a", 0, 0, 0], ["Pd", "1b", 0.5, 0.5, 0], ["Pd", "2g", 0, 0.5, 0.6314], ["Sb", "1c", 0.5, 0.5, 0.5], ["Sb", "1d", 0, 0, 0.5], ["Sb", "2g", 0, 0.5, 0.8794]], "relaxed_in": "r²SCAN", "before_relaxation": {"source": "a calculated one from the Alexandria database", "space_group": "P-4m2", "cell": {"a": 4.671, "c": 10.831}, "sites": [["Sr", "2g", 0, 0.5, 0.2418], ["Rh", "1a", 0, 0, 0], ["Pd", "1b", 0.5, 0.5, 0], ["Pd", "2g", 0, 0.5, 0.6328], ["Sb", "1c", 0.5, 0.5, 0.5], ["Sb", "1d", 0, 0, 0.5], ["Sb", "2g", 0, 0.5, 0.8783]]}}, "notes_on_the_results": {"notes": ["The formation energy is relative to fcc Sr (ferromagnetic in r²SCAN, unlike the real metal; the moments lower that metal by about 8 meV per Sr atom), fcc Rh, fcc Pd (ferromagnetic in r²SCAN, unlike the real metal; the moments lower that metal by about 10 meV per Pd atom) and rhombohedral Sb.", "No lower state came from starting with parallel or opposed spins."]}, "run_times": {"relaxation_and_ground_state": ["The learned potential PET-MAD, first guess at the structure, which DFT may not use (10 atoms): 11 s on 4 vCPUs (Intel Xeon).", "r²SCAN single point, 6 runs (10 atoms): from 12 s (144 k-points, light settings) to 26 s (384 k-points) on 4 vCPUs (AMD EPYC), summing to 2.1 min.", "r²SCAN single point, 3 runs (20 atoms, 72 k-points, spin-polarised, light settings): 18 to 26 s each on 16 vCPUs (AMD EPYC), summing to 62 s.", "r²SCAN relaxation (10 atoms, 192 k-points, 4 steps): 8 s on 16 vCPUs (AMD EPYC).", "r²SCAN single point with band energies (10 atoms, 196 k-points, bands at 111 k-points): 18 s on 16 vCPUs (AMD EPYC).", "r²SCAN single point with density of states (10 atoms, 147 k-points, 1,176-point k-mesh for the density of states): 14 s on 16 vCPUs (AMD EPYC).", "r²SCAN+SOC single point with density of states (10 atoms, 147 k-points, 1,176-point k-mesh for the density of states): 44 s on 16 vCPUs (AMD EPYC).", "Together these used 48 vCPU-minutes."]}}